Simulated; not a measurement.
{"series": "Fluorite oxides with 1 La on cation sites, 1 Y on cation sites and 1 anion vacancy, in a cell of 32 formula units, stress-free", "what_changes": "the host", "about": "These values are gathered from the members' own records, and the series may have further members that aren't given here. A pair of members is compared in the methods that have both. The methods disagree on it if two put it in opposite orders, each by more than any stated margin, and it's otherwise too close to tell if one is within that margin. Signs are counted likewise. A percentage is null where the mean size is within the margin. Agreement between methods doesn't show that they're right.", "quantities": [{"quantity": "the monoclinic (P2₁/c) phase's energy over the polar phase's, in meV per formula unit"}, {"quantity": "the tetragonal (P4₂/nmc) phase's energy over the polar phase's, in meV per formula unit"}, {"quantity": "the polar phase's gap, in eV", "methods_and_checks": ["DFT, from structures that the learned potential PET-MAD proposed. Each semilocal functional has its own relaxations, and any other method is a single point on those of r²SCAN+rVV10. The gap counts a defect's level. The nearest checks against measurements follow. The HSE06 gap, against a film of Hf0.5Zr0.5O2: 6% too high on 1 value (mark 10%). This met our marks."], "members": [{"member": "Hf0.5Zr0.5O2", "r²SCAN+rVV10": 3.87, "r²SCAN": 3.9, "PBEsol": 3.41, "LDA": 3.39, "HSE06": 4.93}, {"member": "HfO2", "r²SCAN+rVV10": 3.96, "r²SCAN": 4.0, "PBEsol": 3.48, "LDA": 3.46, "HSE06": 5.03}, {"member": "ZrO2", "r²SCAN+rVV10": 3.81, "r²SCAN": 3.84, "PBEsol": 3.36, "LDA": 3.34, "HSE06": 4.86}], "agreement": {"margin": 0.03, "all methods": {"on_each_member's_sign": {"agree": 3, "disagree": 0}, "on_each_pair's_order": {"agree": 3, "disagree": 0}}, "r²SCAN against r²SCAN+rVV10": {"on_each_member's_sign": {"agree": 3, "disagree": 0}, "on_each_pair's_order": {"agree": 3, "disagree": 0}, "mean_difference": 0.0333, "mean_absolute_difference_as_percent_of_the_mean_size": 0.9, "mean_absolute_difference_in_changes_between_members_as_percent_of_their_mean_size": 6.7}, "PBEsol against r²SCAN+rVV10": {"on_each_member's_sign": {"agree": 3, "disagree": 0}, "on_each_pair's_order": {"agree": 3, "disagree": 0}, "mean_difference": -0.463, "mean_absolute_difference_as_percent_of_the_mean_size": 11.9, "mean_absolute_difference_in_changes_between_members_as_percent_of_their_mean_size": 20.0}, "LDA against r²SCAN+rVV10": {"on_each_member's_sign": {"agree": 3, "disagree": 0}, "on_each_pair's_order": {"agree": 3, "disagree": 0}, "mean_difference": -0.483, "mean_absolute_difference_as_percent_of_the_mean_size": 12.5, "mean_absolute_difference_in_changes_between_members_as_percent_of_their_mean_size": 20.0}, "HSE06 against r²SCAN+rVV10": {"on_each_member's_sign": {"agree": 3, "disagree": 0}, "on_each_pair's_order": {"agree": 3, "disagree": 0}, "mean_difference": 1.06, "mean_absolute_difference_as_percent_of_the_mean_size": 27.3, "mean_absolute_difference_in_changes_between_members_as_percent_of_their_mean_size": 13.3}}}, {"quantity": "the barrier to uniform reversal by the tetragonal structure, in meV per formula unit"}, {"quantity": "the barrier to uniform reversal across the cation planes, in meV per formula unit"}, {"quantity": "the barrier on the lowest free path found, in meV per formula unit"}, {"quantity": "the polarisation that reverses by the tetragonal structure, in μC/cm²", "methods_and_checks": ["DFT, from structures that the learned potential PET-MAD proposed. Each semilocal functional has its own relaxations, and any other method is a single point on those of r²SCAN+rVV10. The nearest checks against measurements follow, for r²SCAN+rVV10. The polarisation by the tetragonal route, against spontaneous ones inferred from Y-doped HfO2 films: 12% off on 3 values (mark 20%). This met our marks. That polarisation, against √3 times the remanent one of (111) HfO2 films with Ce, Y or Zr: 2.1 times as large on 5 values (mark 20%); the changes are 46% off; 2 of 2 go the right way. This missed our marks. A remanent value counts only the part of a film that is polar and switches."], "members": [{"member": "Hf0.5Zr0.5O2", "r²SCAN+rVV10": 47.9, "r²SCAN": 46.3, "PBEsol": 48.5, "LDA": 50.3}, {"member": "HfO2", "r²SCAN+rVV10": 48.7, "r²SCAN": 47.0, "PBEsol": 49.0, "LDA": 51.2}, {"member": "ZrO2", "r²SCAN+rVV10": 47.4, "r²SCAN": 45.6, "PBEsol": 48.1, "LDA": 49.5}], "agreement": {"margin": 0.3, "all methods": {"on_each_member's_sign": {"agree": 3, "disagree": 0}, "on_each_pair's_order": {"agree": 3, "disagree": 0}}, "r²SCAN against r²SCAN+rVV10": {"on_each_member's_sign": {"agree": 3, "disagree": 0}, "on_each_pair's_order": {"agree": 3, "disagree": 0}, "mean_difference": -1.7, "mean_absolute_difference_as_percent_of_the_mean_size": 3.5, "mean_absolute_difference_in_changes_between_members_as_percent_of_their_mean_size": 15.4}, "PBEsol against r²SCAN+rVV10": {"on_each_member's_sign": {"agree": 3, "disagree": 0}, "on_each_pair's_order": {"agree": 3, "disagree": 0}, "mean_difference": 0.533, "mean_absolute_difference_as_percent_of_the_mean_size": 1.1, "mean_absolute_difference_in_changes_between_members_as_percent_of_their_mean_size": 30.8}, "LDA against r²SCAN+rVV10": {"on_each_member's_sign": {"agree": 3, "disagree": 0}, "on_each_pair's_order": {"agree": 3, "disagree": 0}, "mean_difference": 2.33, "mean_absolute_difference_as_percent_of_the_mean_size": 4.9, "mean_absolute_difference_in_changes_between_members_as_percent_of_their_mean_size": 30.8}}}, {"quantity": "the polarisation that reverses across the cation planes, in μC/cm²", "methods_and_checks": ["DFT, from structures that the learned potential PET-MAD proposed. Each semilocal functional has its own relaxations, and any other method is a single point on those of r²SCAN+rVV10. The nearest checks against measurements follow, for r²SCAN+rVV10. The polarisation by the tetragonal route, against spontaneous ones inferred from Y-doped HfO2 films: 12% off on 3 values (mark 20%). This met our marks. That polarisation, against √3 times the remanent one of (111) HfO2 films with Ce, Y or Zr: 2.1 times as large on 5 values (mark 20%); the changes are 46% off; 2 of 2 go the right way. This missed our marks. A remanent value counts only the part of a film that is polar and switches."], "members": [{"member": "Hf0.5Zr0.5O2", "r²SCAN+rVV10": 65.8, "r²SCAN": 67.1, "PBEsol": 65.9, "LDA": 65.7}, {"member": "HfO2", "r²SCAN+rVV10": 66.2, "r²SCAN": 67.6, "PBEsol": 66.4, "LDA": 66.0}, {"member": "ZrO2", "r²SCAN+rVV10": 65.3, "r²SCAN": 66.7, "PBEsol": 65.4, "LDA": 65.4}], "agreement": {"margin": 0.3, "all methods": {"on_each_member's_sign": {"agree": 3, "disagree": 0}, "on_each_pair's_order": {"agree": 1, "disagree": 0, "too_close_to_tell": 2}}, "r²SCAN against r²SCAN+rVV10": {"on_each_member's_sign": {"agree": 3, "disagree": 0}, "on_each_pair's_order": {"agree": 3, "disagree": 0}, "mean_difference": 1.37, "mean_absolute_difference_as_percent_of_the_mean_size": 2.1, "mean_absolute_difference_in_changes_between_members_as_percent_of_their_mean_size": 11.1}, "PBEsol against r²SCAN+rVV10": {"on_each_member's_sign": {"agree": 3, "disagree": 0}, "on_each_pair's_order": {"agree": 3, "disagree": 0}, "mean_difference": 0.133, "mean_absolute_difference_as_percent_of_the_mean_size": 0.2, "mean_absolute_difference_in_changes_between_members_as_percent_of_their_mean_size": 11.1}, "LDA against r²SCAN+rVV10": {"on_each_member's_sign": {"agree": 3, "disagree": 0}, "on_each_pair's_order": {"agree": 1, "disagree": 0, "too_close_to_tell": 2}, "mean_difference": -0.0667, "mean_absolute_difference_as_percent_of_the_mean_size": 0.2, "mean_absolute_difference_in_changes_between_members_as_percent_of_their_mean_size": 33.3}}}]}